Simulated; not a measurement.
{"formula": "BaAgSb", "space_group": "P6_3/mmc", "property": "surface energy and band edges", "of": {"face": "(1 0 -1 2)", "termination": "AgSb, with 2 Ba at 0.52 Å beneath it as cut"}, "method": {"name": "r²SCAN+rVV10 on a slab, with HSE06 for the band edges that are marked so", "program": "dft", "known_error": "In our tests on ten faces, ionisation energies were on average 0.4 eV off in HSE06 and 0.8 in r²SCAN, and up to 1.1 and 1.7 too low (MgO), and seven faces' affinities 0.3 and 0.4 eV off on average, and up to 0.9 and 1.2; the surface energy is untested."}, "notes": ["Those differ slightly, which adds to the error of any difference between the runs, and can by itself fail a check.", "The band edges are the crystal's own, and leave out the face's states in the gap.", "The cut breaks 10.0 Ba–Ag (3.62 Å), 10.0 Ba–Sb (3.62 Å) and 3.3 Ag–Sb (2.80 Å) bonds per nm², for the two new faces together.", "The Ba–Ag pairs were taken for bonds by their distances alone. Here those atoms are at most weakly bonded to each other, so those pairs are better read as contacts.", "The slab is bare and stoichiometric. A learned potential (PET-OMat) chose its cut and starting positions, from which r²SCAN+rVV10 relaxed it, with its middle held. A reconstruction may have been missed.", "The remaining notes are on the crystal's structure and ground state.", "With spin–orbit coupling a gap in r²SCAN+rVV10 is usually too narrow, so it needn't be nearer the real one than the gap without."], "caution": "The crystal's structure or ground state is in some doubt; see the notes after the results.", "values": {"surface_energy_J_per_m2": 0.75, "ionisation_energy_eV": 3.19, "electron_affinity_eV": 2.93, "ionisation_energy_hse06_eV": 3.25, "electron_affinity_hse06_eV": 2.75, "gap_at_face_eV": 0.14, "empty_surface_states_below_conduction_bottom_eV": 0.11, "tensile_surface_stress_averaged_over_directions_N_per_m": 0.1, "outer_atoms_move_out_from_slab_middle_A": {"Ag": -0.21, "Sb": -0.11}}, "structure": {"cell": {"a": 4.843, "c": 9.202}, "sites": [["Ba", "2a", 0, 0, 0], ["Ag", "2c", "1/3", "2/3", 0.25], ["Sb", "2d", "1/3", "2/3", 0.75]], "relaxed_in": "r²SCAN+rVV10", "starting_structure": "a calculated one from the Materials Project", "slab": {"atoms": 42, "thickness_A": 21.7, "surface_cell": {"a": 4.84, "b": 12.45, "gamma": 90.0}}}, "ground_state": {"method": "r²SCAN+rVV10", "program": "dft", "energy_above_hull_meV_per_atom": 0, "magnetic_order": "none"}, "notes_on_the_results": {"notes": ["The values leave out spin–orbit coupling, which takes the crystal's gap from 0.26 to 0.10 eV, and can move both band edges.", "The remaining notes are on the crystal's structure and ground state.", "In r²SCAN+rVV10, a gap as narrow as this crystal's is often half the real one, or less."]}, "run_times": {"this_property": ["The learned potential PET-OMat, first guess at the structure, which DFT may not use (6 atoms): 11 s on 4 vCPUs (AMD EPYC).", "The learned potential PET-OMat, screening and relaxations of candidate slabs, 4 runs (at most 128 atoms): from 21 s (1 face) to 2.7 min (13 faces) on 16 vCPUs, summing to 4.6 min.", "r²SCAN+rVV10 relaxation in a fixed cell, 7 runs (cell with vacuum): from 28 s (24 atoms, 15 k-points, 4 steps) to 86 s (72 atoms, 9 k-points, 4 steps) on 16 vCPUs (AMD EPYC), summing to 6.2 min.", "r²SCAN+rVV10 single point, 8 runs: from 19 s (30 atoms, 8 k-points, cell with vacuum) to 1.7 min (72 atoms, 9 k-points, cell with vacuum) on 16 vCPUs (AMD EPYC), summing to 5.7 min.", "r²SCAN+rVV10 single point, 2 runs: 26 s (6 atoms, 198 k-points) and 31 s (12 atoms, 81 k-points) on 4 vCPUs (AMD EPYC).", "r²SCAN+rVV10 single point with band energies, 2 runs (cell with vacuum): 71 s (42 atoms, 18 k-points, bands at 18 k-points) and 2.6 min (72 atoms, 9 k-points, bands at 14 k-points) on 16 vCPUs (AMD EPYC).", "r²SCAN+rVV10 single point with band energies, 2 runs (6 atoms, bands at 1 k-point): 7 s (108 k-points) and 12 s (144 k-points) on 4 vCPUs (AMD EPYC).", "HSE06 single point (6 atoms, 108 k-points): 18 s on 16 vCPUs (AMD EPYC).", "HSE06 single point, 2 runs (cell with vacuum): 24 min (24 atoms, 15 k-points) and 2.4 h (30 atoms, 8 k-points) on 16 vCPUs (AMD EPYC).", "HSE06 single point (48 atoms, 4 k-points, cell with vacuum): 2.3 h on 32 vCPUs (AMD EPYC).", "r²SCAN+rVV10 single point, 2 runs (cell with vacuum): 53 s (24 atoms, 15 k-points) and 3.7 min (36 atoms, 84 k-points) on 16 vCPUs.", "r²SCAN+rVV10 single point with band energies (36 atoms, 84 k-points, bands at 22 k-points, cell with vacuum): 5.8 min on 16 vCPUs (AMD EPYC).", "Together these used 128 vCPU-hours.", "These runs were for 3 cuts of its faces together."]}}